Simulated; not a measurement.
{"formula": "FeAsP", "space_group": "P2_1/c", "property": "elastic stiffness", "method": {"name": "r²SCAN, from the stresses under strains of about 1% with the atoms relaxed, at 0 K", "program": "dft", "known_error": "In our tests of r²SCAN on semiconductors and insulators without moments, the bulk modulus was typically 6% from the measured one (167 crystals), and the shear modulus 4%, mostly too high (57)."}, "notes": ["The constants are the independent ones, in Voigt's notation, with x along a and y in the plane of a and b.", "The first three moduli are a polycrystal's, as Hill's means of Reuss's and Voigt's bounds, and they give the sound speeds and the Debye temperature. The hydrostatic bulk modulus is a single crystal's, in the limit of zero pressure. The minimum conductivity is Cahill's estimate of what vibrations alone would carry in the same solid fully disordered, at high temperature, and isn't the crystal's.", "An elastically stable crystal can still have unstable vibrations.", "The remaining notes are on the crystal's structure and ground state.", "r²SCAN puts the magnetic metals Cr, Fe and Co too low in energy beside many of their compounds, so one that has been made can seem unstable, most of all where that element is among its competing phases."], "values": {"bulk_modulus_GPa": 167, "shear_modulus_GPa": 145, "young_modulus_GPa": 338, "poisson_ratio": 0.16, "elastically_stable": true, "elastic_constants_GPa": {"C11": 287, "C12": 32.4, "C13": 111, "C22": 422, "C23": 74.0, "C33": 385, "C44": 185, "C55": 180, "C66": 98.7, "C15": -1.2, "C25": 0.4, "C35": -0.2, "C46": -0.3}, "density_g_per_cm3": 6.51, "hydrostatic_bulk_modulus_GPa": 165, "bulk_modulus_bounds_GPa": [165, 170], "shear_modulus_bounds_GPa": [140, 151], "universal_anisotropy_index": 0.44, "bulk_over_shear_modulus": 1.15, "young_moduli_along_x_y_z_GPa": [255, 407, 333], "linear_compressibilities_along_x_y_z_per_TPa": [2.71, 1.91, 1.45], "longitudinal_sound_speed_km_per_s": 7.45, "transverse_sound_speed_km_per_s": 4.73, "mean_sound_speed_km_per_s": 5.2, "debye_temperature_K": 646, "minimum_lattice_thermal_conductivity_W_per_m_K": 1.6}, "structure": {"cell": {"a": 5.595, "b": 5.799, "c": 5.807, "beta": 118.77}, "sites": [["Fe", "4e", 0.2399, 0.0064, 0.4917], ["As", "4e", 0.3353, 0.6311, 0.6659], ["P", "4e", 0.1592, 0.1372, 0.8147]], "relaxed_in": "r²SCAN", "starting_structure": "a calculated one from the Alexandria database"}, "ground_state": {"method": "r²SCAN", "program": "dft", "energy_above_hull_meV_per_atom": 33, "magnetic_order": "none"}, "notes_on_the_results": {"notes": ["The remaining notes are on the crystal's structure and ground state.", "At its size, the gap in r²SCAN is typically 20 to 40% too narrow, by our tests, and can be under half the real one."]}, "run_times": {"this_property": ["r²SCAN relaxation in a fixed cell for the elastic constants, 8 runs (12 atoms, 300 k-points): from 23 s (5 steps) to 50 s (4 steps) on 16 vCPUs (AMD EPYC), summing to 4.1 min."]}}